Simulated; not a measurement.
{"material": "amorphous SiO₂/largely crystalline HfO₂ with an oxide layer of 50% Lu and 50% Nb, at 3.6×10¹⁴ cations/cm²", "family": "thinner and thicker dipole layers between amorphous silica and largely crystalline hafnia", "design": {"dopant": "Lu", "codopant": "Nb", "share": 50, "cations": 4}, "added_cations_1e14_per_cm2": {"Lu": 1.81, "Nb": 1.81}, "method": "Learned potentials made this structure. NEP89 quenched the two films, and PET-MAD relaxed them, and then, with every mass set to 25 u, melted the middle of the stack at 5000 K, held it at 3200 K for 4.5 ps, cooled it to 1400 K in 9 ps and then to 100 K, and relaxed it. r²SCAN at 500 eV (PAW, Γ point, dipole correction) then relaxed it for up to 12 steps, towards 0.12 eV/Å. Atoms tagged 0 stayed where the potentials put them, and those tagged 2 moved as one body. The undoped stacks' and crystalline oxides' values were calculated beforehand in the DFT code, with the same PAW files. A threshold shift is the vacuum step of a blank, which is the same stack with a layer of HfO₂, less this stack's. The blank's layer has as many cations as this one. What HSE06 adds to the blank is taken from a blank with eight. No cell was tested for whether bonds still join the silica to the hafnia.", "check_against_measurements": "At this dose the method failed its check. With La, Al and Y, mean shifts from the blank were 0.165 V off, where predicting no shift gives 0.166, though the three came out in the measured order. From the stack with no layer, which wasn't the check's zero, they were 0.05 V off. The measured values were interpolated or scaled from other doses, and the other elements and quantities are unchecked at this one. No measured shift was compared for Lu. No measured shift was compared for Nb.", "limits": "There is no silicon channel, gate metal or fixed charge, and the layer was put at the interface by hand. The potentials have no explicit long-range electrostatics. PET-MAD's energies favour large dipoles more than r²SCAN's do, so it probably exaggerates differences between layers. The slab's free faces can set its gap. The melt's height is fixed by an assumed volume for each oxide, which the added thickness mostly repeats.", "note": "This is one small glass. Its step scatters from glass to glass by 0.6 to 1.2 V, depending on the layer, so only the mean of many is a prediction. A state's shares are as the DFT code divides it among the atoms, and another division would give other shares.", "zero_of_the_shifts": "The blank only adds HfO₂ to HfO₂, which should shift nothing, yet its vacuum step lies 0.21 ± 0.05 V from that of the stack with no layer, for an unknown cause. So the zero of these shifts is unsure by about that much, and those from the blank were mostly more negative than the measured ones. This layer's mean shift is negative from the blank and positive from the stack with no layer, so the calculation doesn't show which way it moves a threshold.", "threshold_shift_of_all_cells_V": {"mean": -0.045, "standard_error": 0.076, "cells": 127, "mean_from_the_stack_with_no_layer": 0.175}, "r2SCAN": {"vacuum_step_hafnia_less_silica_eV": -1.602, "slab_gap_eV": 3.862, "highest_filled_state_shares": {"Si": 0.03, "O": 0.94, "Hf": 0.0, "Nb": 0.01, "Lu": 0.02}, "lowest_empty_state_shares": {"Si": 0.01, "O": 0.33, "Hf": 0.07, "Nb": 0.59, "Lu": 0.01}, "threshold_shift_V": 0.2, "largest_force_left_eV_per_angstrom": 0.068, "dopants": {"Lu": {"effective_coordination_number": 4.51, "oxygen_bond_angstrom": 2.168, "share_of_its_oxygens_on_Si": 0.6, "share_of_its_oxygens_on_Hf": 0.4}, "Nb": {"effective_coordination_number": 4.48, "oxygen_bond_angstrom": 1.906, "share_of_its_oxygens_on_Si": 0.2, "share_of_its_oxygens_on_Hf": 0.6}}, "Si_O_Si_bridges": 42, "oxygens_on_one_Si": 12, "O_O_bonds": 0}, "structure_from_the_learned_potentials": {"cell_angstrom": [10.5, 10.5, 28.0], "elements": "Si O O Si Si Si Si O O Si Si O Si O O O O O O Si O O Si O O O O Si O Si O Si O O O O O O Si O O O Si O Si O Si Si O Si O Si Si O O Si O O O O O O O Si O Si O O O O O O O O O Hf Hf Hf O O O Hf O Hf O Hf O Hf Hf Hf O O O Hf O O Hf Hf O O Hf Hf O O O Hf O O Hf O O Hf O O O O O Hf Hf O O Hf O O Hf O O Hf Hf O O O O O O O O O O O Hf O O O O Nb O O O Lu Lu O Nb O O O", "tags": "000110000011010101110110011001011111011101001111100011011110010010101010121212222212222122112112112121211122111211212122112212222111211211211122111111111111", "positions_angstrom": [[0.76, 0.581, 5.894], [4.452, 4.374, 8.06], [8.65, 3.185, 6.783], [5.997, 4.596, 12.355], [9.547, 3.326, 10.266], [4.683, 7.5, 6.593], [5.706, 1.906, 5.986], [0.191, 9.733, 6.6], [2.17, 0.05, 5.241], [8.631, 1.666, 6.194], [6.235, 6.885, 10.509], [4.684, 6.721, 10.162], [9.533, 9.768, 7.743], [9.693, 2.778, 16.855], [4.379, 6.017, 5.98], [0.298, 6.904, 12.96], [1.183, 1.844, 6.819], [3.122, 1.804, 12.257], [8.022, 7.115, 14.283], [8.063, 1.26, 11.694], [5.341, 3.475, 5.722], [5.535, 9.972, 9.339], [8.727, 8.256, 15.24], [3.704, 10.429, 7.496], [3.813, 7.754, 7.949], [4.14, 9.766, 11.604], [0.083, 2.067, 9.965], [9.352, 4.511, 7.387], [2.787, 3.875, 6.083], [0.824, 8.138, 13.755], [4.206, 8.718, 5.603], [3.129, 6.801, 15.344], [10.269, 9.962, 9.153], [5.344, 4.777, 15.626], [6.661, 0.409, 11.583], [6.354, 8.316, 11.298], [7.197, 1.58, 5.444], [7.132, 4.676, 13.528], [3.173, 4.388, 9.125], [7.562, 9.222, 15.765], [8.646, 0.603, 7.436], [3.507, 3.944, 10.615], [1.56, 3.396, 7.03], [2.054, 3.38, 8.576], [3.354, 7.189, 9.386], [9.562, 7.636, 16.522], [2.556, 9.41, 11.392], [4.063, 2.523, 11.193], [2.5, 8.206, 10.321], [7.62, 7.162, 7.742], [9.89, 1.242, 5.201], [4.726, 0.668, 8.526], [5.675, 9.772, 10.963], [2.717, 5.329, 14.749], [8.622, 8.436, 7.739], [0.06, 0.499, 10.35], [7.198, 6.935, 9.246], [4.244, 1.585, 9.816], [6.796, 5.546, 11.232], [9.582, 4.357, 8.983], [0.354, 4.46, 6.751], [9.455, 4.207, 14.585], [4.675, 0.869, 5.266], [4.265, 4.461, 6.435], [8.139, 2.469, 10.593], [3.661, 10.243, 5.871], [2.486, 5.861, 9.147], [8.454, 5.859, 7.158], [1.9, 9.176, 12.952], [5.608, 1.663, 7.603], [9.862, 4.206, 11.541], [6.298, 7.531, 6.855], [4.945, 5.206, 19.116], [6.59, 1.568, 22.797], [6.242, 6.902, 16.679], [5.152, 1.567, 21.271], [6.114, 1.646, 17.242], [10.407, 5.062, 21.267], [6.264, 10.316, 20.984], [9.035, 5.061, 22.735], [3.738, 6.822, 20.792], [10.402, 1.566, 21.268], [0.34, 1.7, 14.826], [5.149, 8.568, 21.277], [3.736, 10.32, 20.789], [7.737, 10.315, 22.369], [8.996, 3.307, 20.784], [2.76, 6.634, 18.772], [7.74, 6.814, 22.369], [7.74, 3.312, 22.367], [1.938, 10.498, 16.04], [7.234, 0.282, 18.107], [3.779, 8.572, 22.749], [0.936, 8.747, 16.944], [10.142, 5.001, 19.217], [8.99, 6.817, 20.785], [3.738, 10.293, 18.639], [8.989, 10.186, 18.753], [1.338, 8.567, 22.796], [10.07, 8.954, 14.462], [2.487, 6.817, 22.374], [8.983, 3.479, 18.615], [6.273, 3.315, 20.976], [7.025, 3.166, 18.267], [3.613, 2.323, 14.715], [3.261, 3.126, 18.772], [1.024, 3.314, 20.976], [6.596, 5.063, 22.797], [0.843, 1.515, 16.98], [8.084, 5.367, 17.9], [4.394, 7.517, 14.69], [2.489, 3.314, 22.37], [4.835, 1.566, 19.144], [2.409, 8.82, 18.318], [1.016, 6.816, 20.983], [5.022, 8.709, 19.064], [1.014, 10.318, 20.983], [9.429, 6.809, 18.501], [2.485, 10.318, 22.373], [9.031, 8.566, 22.74], [1.752, 7.764, 15.152], [6.355, 8.792, 17.41], [3.78, 1.567, 22.745], [3.745, 3.313, 20.788], [6.116, 5.002, 17.579], [6.265, 6.817, 20.986], [1.343, 5.064, 22.796], [10.401, 8.567, 21.269], [5.156, 5.064, 21.272], [2.3, 4.801, 19.094], [7.323, 2.128, 15.732], [10.311, 8.656, 19.152], [8.986, 10.317, 20.782], [4.938, 10.41, 16.992], [2.127, 3.278, 16.812], [6.591, 8.566, 22.799], [2.254, 1.363, 18.542], [8.341, 1.824, 13.197], [1.338, 1.57, 22.798], [0.943, 6.842, 17.877], [6.052, 6.334, 14.544], [4.926, 5.618, 12.99], [3.784, 5.065, 22.741], [9.03, 1.561, 22.742], [7.894, 8.339, 18.579], [9.011, 2.509, 14.866], [4.633, 3.24, 17.25], [5.484, 3.129, 11.866], [9.356, 0.273, 11.431], [2.171, 0.931, 13.964], [9.174, 5.501, 12.958], [10.152, 10.328, 17.12], [3.519, 3.837, 15.635], [1.526, 0.064, 10.915], [9.97, 1.591, 19.091], [3.441, 6.502, 16.912]]}, "structure_after_r2SCAN": {"cell_angstrom": [10.5, 10.5, 28.0], "elements": "Si O O Si Si Si Si O O Si Si O Si O O O O O O Si O O Si O O O O Si O Si O Si O O O O O O Si O O O Si O Si O Si Si O Si O Si Si O O Si O O O O O O O Si O Si O O O O O O O O O Hf Hf Hf O O O Hf O Hf O Hf O Hf Hf Hf O O O Hf O O Hf Hf O O Hf Hf O O O Hf O O Hf O O Hf O O O O O Hf Hf O O Hf O O Hf O O Hf Hf O O O O O O O O O O O Hf O O O O Nb O O O Lu Lu O Nb O O O", "tags": "000110000011010101110110011001011111011101001111100011011110010010101010121212222212222122112112112121211122111211212122112212222111211211211122111111111111", "positions_angstrom": [[0.76, 0.581, 5.894], [4.452, 4.374, 8.06], [8.65, 3.185, 6.783], [6.134, 4.539, 12.295], [9.621, 3.287, 10.234], [4.683, 7.5, 6.593], [5.706, 1.906, 5.986], [0.191, 9.733, 6.6], [2.17, 0.05, 5.241], [8.631, 1.666, 6.194], [6.24, 6.855, 10.494], [4.684, 6.711, 10.167], [9.533, 9.768, 7.743], [9.978, 2.685, 16.842], [4.379, 6.017, 5.98], [0.592, 6.792, 12.976], [1.183, 1.844, 6.819], [3.191, 1.808, 12.251], [8.301, 7.024, 14.266], [8.159, 1.226, 11.701], [5.341, 3.475, 5.722], [5.575, 9.985, 9.328], [9.008, 8.156, 15.228], [3.704, 10.429, 7.496], [3.813, 7.754, 7.949], [4.219, 9.777, 11.584], [0.117, 2.014, 9.886], [9.352, 4.511, 7.387], [2.787, 3.875, 6.083], [1.082, 8.044, 13.764], [4.206, 8.718, 5.603], [3.395, 6.701, 15.328], [10.309, 9.922, 9.137], [5.643, 4.674, 15.592], [6.754, 0.376, 11.585], [6.391, 8.285, 11.288], [7.197, 1.58, 5.444], [7.354, 4.646, 13.389], [3.179, 4.383, 9.127], [7.855, 9.134, 15.752], [8.646, 0.603, 7.436], [3.552, 3.945, 10.61], [1.56, 3.396, 7.03], [2.054, 3.38, 8.576], [3.365, 7.173, 9.379], [9.86, 7.533, 16.496], [2.643, 9.412, 11.363], [4.121, 2.527, 11.176], [2.534, 8.216, 10.299], [7.62, 7.162, 7.742], [9.89, 1.242, 5.201], [4.726, 0.668, 8.526], [5.754, 9.76, 10.946], [2.98, 5.225, 14.749], [8.622, 8.436, 7.739], [0.121, 0.46, 10.325], [7.196, 6.949, 9.235], [4.243, 1.578, 9.807], [6.792, 5.469, 11.104], [9.582, 4.357, 8.983], [0.354, 4.46, 6.751], [9.683, 4.106, 14.588], [4.675, 0.869, 5.266], [4.265, 4.461, 6.435], [8.216, 2.457, 10.622], [3.661, 10.243, 5.871], [2.484, 5.853, 9.152], [8.454, 5.859, 7.158], [2.078, 9.118, 12.938], [5.608, 1.663, 7.603], [10.048, 4.126, 11.506], [6.298, 7.531, 6.855], [5.269, 5.113, 19.09], [6.902, 1.472, 22.771], [6.553, 6.802, 16.639], [5.464, 1.471, 21.246], [6.396, 1.538, 17.233], [10.72, 4.966, 21.241], [6.577, 10.22, 20.959], [9.347, 4.965, 22.71], [4.051, 6.726, 20.766], [10.714, 1.47, 21.242], [0.591, 1.591, 14.824], [5.462, 8.472, 21.251], [4.049, 10.224, 20.763], [8.05, 10.219, 22.343], [9.309, 3.21, 20.758], [3.059, 6.536, 18.758], [8.052, 6.718, 22.344], [8.053, 3.215, 22.341], [2.23, 10.415, 16.064], [7.531, 0.176, 18.08], [4.091, 8.476, 22.723], [1.223, 8.658, 16.956], [10.45, 4.899, 19.193], [9.303, 6.72, 20.759], [4.035, 10.19, 18.617], [9.282, 10.089, 18.733], [1.65, 8.471, 22.77], [10.329, 8.866, 14.444], [2.8, 6.72, 22.348], [9.274, 3.389, 18.595], [6.586, 3.219, 20.95], [7.324, 3.064, 18.239], [3.908, 2.213, 14.706], [3.567, 3.028, 18.748], [1.336, 3.218, 20.95], [6.908, 4.966, 22.771], [1.124, 1.428, 17.002], [8.381, 5.265, 17.891], [4.66, 7.435, 14.692], [2.802, 3.218, 22.345], [5.143, 1.468, 19.116], [2.711, 8.72, 18.314], [1.329, 6.72, 20.957], [5.325, 8.612, 19.048], [1.327, 10.221, 20.957], [9.737, 6.702, 18.472], [2.798, 10.222, 22.347], [9.343, 8.47, 22.714], [2.029, 7.679, 15.145], [6.658, 8.686, 17.394], [4.093, 1.471, 22.72], [4.058, 3.217, 20.762], [6.421, 4.899, 17.549], [6.578, 6.721, 20.96], [1.656, 4.968, 22.771], [10.714, 8.471, 21.243], [5.469, 4.968, 21.247], [2.62, 4.705, 19.09], [7.61, 2.021, 15.737], [10.617, 8.564, 19.118], [9.299, 10.221, 20.757], [5.232, 10.3, 16.974], [2.435, 3.167, 16.806], [6.903, 8.47, 22.774], [2.556, 1.263, 18.549], [8.507, 1.767, 13.199], [1.65, 1.474, 22.772], [1.248, 6.741, 17.864], [6.31, 6.248, 14.515], [5.098, 5.535, 13.024], [4.096, 4.969, 22.716], [9.343, 1.465, 22.716], [8.202, 8.238, 18.552], [9.274, 2.391, 14.851], [4.934, 3.157, 17.226], [5.562, 3.082, 11.834], [9.427, 0.227, 11.406], [2.414, 0.839, 13.968], [9.441, 5.409, 12.972], [10.442, 10.237, 17.105], [3.819, 3.737, 15.608], [1.581, 0.046, 10.92], [10.288, 1.494, 19.063], [3.728, 6.398, 16.893]]}, "run_times": ["melt and quench of 2 cells with the learned potential PET-MAD, 64 runs (156 atoms): 2,317 to 8,830 s each on 4 vCPUs (AMD EPYC, Intel Xeon).", "r²SCAN relaxation, 128 runs (156 atoms): 82 to 700 s each on 16 vCPUs (AMD EPYC, Intel Xeon).", "HSE06 single point, 4 runs (156 atoms): 394 to 645 s each on 16 vCPUs (AMD EPYC, Intel Xeon)."]}